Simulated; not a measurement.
{"film": "amorphous InGaZnO₄", "defect": "two H in an oxygen vacancy", "method": "Plane-wave PAW DFT in VASP 6.6.1, with the potentials In_d, Ga_d_GW, Zn, O and H, at 450 eV, in a periodic amorphous cell of about 72 metal atoms, made self-consistent at the one k-point (¼, ¼, ¼). Each run begins with a rough one in PBEsol, which in a charged cell gives a BRMIX warning, as it starts from neutral atoms. Every run is a single point at a structure that r²SCAN relaxed in our DFT code, in a cell that a learned potential had quenched. A defect's structure is a minimum from a search about one site. It needn't be the lowest there, nor its charge the stable one. The cell has one defect for about 100 O, and a uniform background cancels any charge. Its O are matched to the perfect film's by the least movement, which also names any vacant site, and a distance from the defect is from the nearest of that site and its H. r²SCAN and LAK are meta-GGAs, and HSE06 is a screened hybrid. A shift is a core electron's binding energy, as XPS sees it, less its element's mean in the perfect cell. An initial-state shift has no hole, and is that of the depth of r²SCAN's 1s level, for the metals too. A shift with the hole comes from the cost in total energy of taking an electron from one atom's O 1s, In 3d, Ga 2p or Zn 2p shell and out of the cell, while the valence electrons relax, without spin, and the atoms and the other core electrons are held. That cost less the 1s level's depth is set against its mean over eight O, or two atoms of that metal, drawn at random from the perfect cell, and the difference is added to the initial-state shift. A defect's cell is aligned with the perfect one on the levels of the half of the atoms that lie furthest from the defect. The atoms described are any hydroxyl's O, the nearest metal to any H on metal and, where electrons are trapped, the nearby metal or pair of metals whose spheres gain most s electrons in r²SCAN. Beside an H, those must also match the metals that hold the electrons in our DFT code. If that leaves no O or no metal, the most changed one is added, which is that within 4 Å whose 1s level the defect moves most, up or down. In, Ga and Zn count as bonded to O within 2.65, 2.35 and 2.5 Å, and to H within 2.45, 2.2 and 2.25, and H to O within 1.3.", "film's_making": "The film is modelled by 8 cubic, periodic and stoichiometric cells of 168 atoms, with no surface and no hydrogen of their own. A learned potential cooled each from a melt, at 10 K/ps from 1,900 to 700 K, at no pressure. r²SCAN relaxed the cells to zero pressure, though a cube keeps a shear stress of about 1 GPa, and aged them: it put a vacancy (neutral, and +2) or a proton at each O, or a hydride beside each metal atom, relaxed, undid that and relaxed again, and kept any form that was over 0.04 eV lower with no O–O or metal–metal bond. A wider search can still find lower ones. A sputtered or ALD film isn't made so, and its structure may differ.", "known_errors": "An initial-state shift can have the wrong sign beside a defect: in our first 450 or so defects, r²SCAN's hole added 0.4 to 1.0 eV at a hydroxyl, and took 0.3 to 1.0 eV from a metal with trapped electrons, 0.2 ± 0.1 from a hydride's metal and 0.1 ± 0.2 from an O beside a vacancy. Beside a charged defect that was alone, with no free carriers, the shifts would be roughly 0.2 eV higher for each positive charge and lower for each negative one, which can be 100% of them, and that isn't added. The few drawn atoms leave the zero of the shifts with a hole unsure by about 0.04 eV, or 8% of a shift of 0.5 eV. In five defects' cells, a cutoff of 600 eV or four k-points moved r²SCAN's shifts by at most 0.01 eV, or 2% of their mean size. Between gases, such shifts were within about 5% of those of PySCF with all electrons, though each metal had only two or three gases. No larger cell was tried, and no second code has repeated a film.", "lab_check": "Against hydroxyls' measured O 1s shifts in eight crystalline hydroxides and oxyhydroxides, r²SCAN's were 14% (0.16 eV) off on average, mostly too small, which passes our bar of 25%. LAK's and HSE06's were 12% off. In amorphous InGaZnO₄, ZnGa₂O₄ and ZnAl₂O₄, seven separations of O 1s from a metal's line, less the same in that metal's own oxide, were 92% (0.23 eV) off in r²SCAN, which misses that bar, though the sources themselves scatter by 0.1 to 0.3 eV. The shifts of metal–metal bonds in GaSe and InSe had the right sign and were 33% too small, but are too few for a test. No shift at a vacancy or a hydride was checked.", "series": "XPS shifts: pairs of H in oxygen vacancies in amorphous InGaZnO₄", "cell": {"name": "cell 1, site 94", "atoms_with_no_defect": "In24 Ga24 Zn24 O96", "side_Å": 12.93, "film's_density_g/cm³": 5.84}, "charge": "0", "hydrogen_is": "one H on metal and a hydroxyl", "metals_about_the_vacant_site_in_the_perfect_film": "In3", "atoms_within_4_Å_of_the_defect_or_described_below,_by_their_numbers_in_this_cell,_xyz_in_Å": "the vacant site: -0.30 -0.18 -0.13; H 167: 0.00 0.00 0.00; H 168: -2.64 -1.08 1.07; O 166: -3.27 -0.38 1.37; O 76: -1.73 -2.49 1.56; In 13: -0.47 1.65 0.62; In 3: 1.64 -1.01 -0.08; In 17: -1.84 -1.13 -1.62; O 139: 0.30 -2.26 -1.26; O 127: 0.08 0.56 2.48; Ga 29: -3.28 -3.33 2.08; In 18: -3.37 -0.39 3.50; In 12: -5.33 -0.73 0.82; O 153: 2.14 0.22 -1.72; O 121: -0.18 2.42 -1.33; O 114: -4.95 -2.82 1.40; In 2: -0.30 -1.51 2.81; O 162: 0.96 -2.39 1.46; Zn 51: 0.57 1.26 -2.67; O 72: 2.91 0.65 0.98; Zn 53: -0.38 -3.33 0.32; O 86: -0.82 0.08 -3.32; O 101: 1.02 2.90 1.31; O 88: -3.48 -2.68 3.89; O 116: -1.47 -0.75 4.35; Ga 38: -3.83 2.16 0.39; O 131: -5.22 1.34 1.23; O 94: -2.26 2.54 1.24; O 126: -3.15 1.81 -1.28; O 118: -5.46 -0.55 3.44; In 7: 1.87 1.73 2.80; O 134: -5.42 -0.14 -1.35; O 82: -2.88 1.53 4.01; In 21: 3.47 1.64 -0.87; O 165: 3.10 -2.52 0.05", "about_this_form": ["A wider search in r²SCAN has since found a lower form at this site and charge.", "In r²SCAN this form's highest filled level lies over the conduction edge or within 0.3 eV of it, so in a larger cell the band may take its electrons.", "The film doesn't go back once this defect is undone, so its changes include a lasting rearrangement."], "atoms": [{"line": "O 1s of atom 166", "is": "a hydroxyl's O", "neighbours_(and_how_many_O_each_metal_has)": "In at 2.13 Å (5 O), In at 2.17 Å (6 O); H at 0.985 Å", "from_the_defect_Å": 0.98, "in_the_perfect_film": "Ga at 1.90 Å (4 O), In at 2.11 Å (5 O), In at 2.17 Å (5 O)", "moved_from_there_Å": 1.01, "initial-state_shift_in_r²SCAN_eV": 0.71, "of_which_the_change_from_the_perfect_film_eV": 0.91, "shift_with_the_hole_eV": {"r²SCAN": 1.1, "LAK": 1.23, "HSE06": 1.1}}, {"line": "In 3d of atom 13", "is": "the nearest metal to an H on metal", "neighbours": "O at 2.06, 2.09, 2.12 and 2.22 Å; H at 1.82 Å; nearest metal In at 3.20 Å", "from_the_defect_Å": 1.82, "in_the_perfect_film": "O at 2.04, 2.05, 2.13, 2.16 and 2.19 Å; nearest metal Zn at 3.03 Å", "moved_from_there_Å": 0.35, "initial-state_shift_in_r²SCAN_eV": 0.03, "of_which_the_change_from_the_perfect_film_eV": 0.18, "shift_with_the_hole_eV": {"r²SCAN": -0.09, "LAK": -0.14, "HSE06": -0.12}}, {"line": "In 3d of atom 17", "is": "a metal with a share of the trapped electrons", "neighbours": "O at 2.18, 2.32 and 2.46 Å; nearest metal Zn at 3.08 Å", "from_the_defect_Å": 2.35, "in_the_perfect_film": "O at 2.06, 2.11, 2.17, 2.18 and 2.28 Å; nearest metal Ga at 3.16 Å", "moved_from_there_Å": 0.5, "s_electrons_gained_in_r²SCAN": 0.39, "initial-state_shift_in_r²SCAN_eV": -0.29, "of_which_the_change_from_the_perfect_film_eV": -0.55, "shift_with_the_hole_eV": {"r²SCAN": -0.89, "LAK": -0.85, "HSE06": -1.01}}], "other_atoms_within_4_Å": {"columns": "the atom (and its neighbours), its distance from the defect in Å, its initial-state shift in r²SCAN, and the change in that from the perfect film, in eV", "rows": ["O 76 (InGaZn) 1.75 0.16 0.64", "In 3 (5 O and 1 H, was 5 O) 1.93 0.05 0.58", "O 139 (In2Zn2, was In2Zn) 2.45 -0.35 0.60", "O 127 (In3Zn) 2.54 0.13 0.02", "Ga 29 (4 O) 2.55 0.04 0.17", "In 18 (5 O) 2.63 0.36 0.10", "In 12 (6 O, was 5 O) 2.73 0.33 0.18", "O 153 (In2GaZn) 2.75 0.30 -0.05", "O 121 (InZn3) 2.77 0.04 -0.16", "O 114 (InGa2) 2.91 0.46 -0.03", "In 2 (5 O) 2.95 -0.01 0.17", "O 162 (In2GaZn) 2.97 0.17 0.48", "Zn 51 (4 O) 3.01 -0.07 -0.15", "O 72 (In3Ga, was In2Ga) 3.14 0.64 0.44", "Zn 53 (4 O, was 5 O) 3.19 0.01 0.29", "O 86 (InGaZn2) 3.25 -0.13 -0.52", "O 101 (In2Zn) 3.34 -0.61 -0.10", "O 88 (In3Ga) 3.34 0.79 0.11", "O 116 (In2Zn2) 3.49 0.18 0.11", "Ga 38 (4 O) 3.52 0.23 0.19", "O 131 (In2Ga) 3.54 -0.02 0.37", "O 94 (InGaZn, was InGaZn2) 3.61 0.41 -0.48", "O 126 (Ga2Zn, was InGaZn) 3.66 0.31 0.31", "O 118 (In3Ga, was In2Ga) 3.71 0.35 0.34", "In 7 (5 O) 3.79 0.18 0.11", "O 134 (InGa2) 3.81 0.28 -0.04", "O 82 (InGaZn) 3.94 -0.43 -0.24", "In 21 (5 O) 3.94 0.56 0.07", "O 165 (InGaZn) 4.00 -0.32 0.20"]}, "initial-state_shifts_in_r²SCAN_of_the_cell's_94_O_other_than_a_hydroxyl's": {"mean_change_from_the_perfect_film_of_the_19_within_4_Å_eV": 0.1, "greatest_eV": {"here": 0.87, "at_the_same_sites_in_the_perfect_film": 0.9}, "number_over_+0.8_eV": {"here": 1, "at_the_same_sites_in_the_perfect_film": 1}}, "mean_seconds_for_one_hole_on_16_vCPUs,_with_the_last_two_starting_from_r²SCAN's_orbitals": {"the start in PBEsol": 283, "r²SCAN": 415, "LAK": 451, "HSE06": 2397}, "run_times": ["r²SCAN ground state, with core levels and field gradients, in VASP, 2 runs (168 to 169 atoms): 577 to 761 s each on 16 vCPUs (AMD EPYC).", "single points with a core hole in r²SCAN, then LAK, then HSE06, in VASP, 3 runs (169 atoms): 2,862 to 4,900 s each on 16 vCPUs (AMD EPYC, Intel Xeon).", "LAK ground state, with core levels and field gradients, in VASP (169 atoms): 573 s on 16 vCPUs (AMD EPYC).", "HSE06 ground state, with core levels and field gradients, in VASP (169 atoms): 3,134 s on 16 vCPUs (AMD EPYC)."]}